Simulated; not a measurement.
{"series": "Permittivity and gap: perovskite SrTiO₃ with n times 1 Mg for Sr, in the lowest arrangement found, stress-free", "what_changes": "the share", "about": "These values are gathered from the members' own records, and the series may have further members that aren't given here. A pair of members is compared in the methods that have both. The methods disagree on it if two put it in opposite orders, each by more than any stated margin, and it's otherwise too close to tell if one is within that margin. Signs are counted likewise. A percentage is null where the mean size is within the margin. Agreement between methods doesn't show that they're right.", "quantities": [{"quantity": "1000 over the mean static permittivity", "methods_and_checks": [{"for": ["n = 0"], "about": "DFT in VASP at 0 K, in small ordered cells, from structures that the learned potential PET-MAD proposed. Each functional has its own relaxations. A ferroelectric cell's permittivity is that of one frozen domain. So a dopant or strain that makes it more polar can lower it here, and yet raise it at room temperature, by bringing the Curie point nearer. No such permittivity has a check against measurements. Of the checks against measurements that bear on such cells, r²SCAN+rVV10 passed 2 and missed 2, as the members' records say. Undoped SrTiO₃ is slightly ferroelectric here in r²SCAN+rVV10 and PBEsol, but not in the LDA, so a change that undoes this can raise its permittivity. The real crystal isn't polar even when cold, because of its ions' quantum motion, which is left out here."}, {"for": ["n = 1 in 8 formula units, Sr₇MgTi₈O₂₄", "n = 1 in 4 formula units, Sr₃MgTi₄O₁₂"], "about": "DFT in VASP at 0 K, in small ordered cells, from structures that the learned potential PET-MAD proposed. Each functional has its own relaxations. A ferroelectric cell's permittivity is that of one frozen domain. So a dopant or strain that makes it more polar can lower it here, and yet raise it at room temperature, by bringing the Curie point nearer. No such permittivity has a check against measurements. Of the checks against measurements that bear on such cells, r²SCAN+rVV10 passed 2 and missed 3, as the members' records say. It missed the check of changes with doping and alloying. A doped cell is one arrangement in one shape of cell, either of which can decide the sign of a change. Undoped SrTiO₃ is slightly ferroelectric here in r²SCAN+rVV10 and PBEsol, but not in the LDA, so a change that undoes this can raise its permittivity. The real crystal isn't polar even when cold, because of its ions' quantum motion, which is left out here."}], "members": [{"member": "n = 0", "note": "By formal charges, its ions' shifts give a polarisation in µC/cm² of 8.6 in r²SCAN+rVV10, 13.5 in PBEsol and 0 in the LDA. Its own record lists a doubt.", "r²SCAN+rVV10": 1.5, "PBEsol": 3.1, "LDA": 1.5}, {"member": "n = 1 in 8 formula units, Sr₇MgTi₈O₂₄", "note": "By formal charges, its ions' shifts give a polarisation in µC/cm² of 29.3 in r²SCAN+rVV10, 29.8 in PBEsol and 26.9 in the LDA. Its own record lists a doubt.", "r²SCAN+rVV10": 11.9, "PBEsol": 10.2, "LDA": 12.3}, {"member": "n = 1 in 4 formula units, Sr₃MgTi₄O₁₂", "note": "By formal charges, its ions' shifts give a polarisation in µC/cm² of 44.1 in r²SCAN+rVV10, 44.8 in PBEsol and 40.2 in the LDA. Its own record lists a doubt.", "r²SCAN+rVV10": 16.0, "PBEsol": 15.0, "LDA": 16.5}], "agreement": {"margin": 0.4, "all methods": {"on_each_member's_sign": {"agree": 3, "disagree": 0}, "on_each_pair's_order": {"agree": 3, "disagree": 0}}, "PBEsol against r²SCAN+rVV10": {"on_each_member's_sign": {"agree": 3, "disagree": 0}, "on_each_pair's_order": {"agree": 3, "disagree": 0}, "mean_difference": -0.367, "mean_absolute_difference_as_percent_of_the_mean_size": 14.6, "mean_absolute_difference_in_changes_between_members_as_percent_of_their_mean_size": 22.8}, "LDA against r²SCAN+rVV10": {"on_each_member's_sign": {"agree": 3, "disagree": 0}, "on_each_pair's_order": {"agree": 3, "disagree": 0}, "mean_difference": 0.3, "mean_absolute_difference_as_percent_of_the_mean_size": 3.1, "mean_absolute_difference_in_changes_between_members_as_percent_of_their_mean_size": 3.4}}}, {"quantity": "the permittivity between fields of ±1 MV/cm along the most polarisable axis", "methods_and_checks": [{"for": ["n = 0"], "about": "DFT in VASP at 0 K, in small ordered cells, from structures that the learned potential PET-MAD proposed. Each functional has its own relaxations. Of the checks against measurements that bear on such cells, r²SCAN+rVV10 passed none and missed 1, as the members' records say."}, {"for": ["n = 1 in 8 formula units, Sr₇MgTi₈O₂₄", "n = 1 in 4 formula units, Sr₃MgTi₄O₁₂"], "about": "DFT in VASP at 0 K, in small ordered cells, from structures that the learned potential PET-MAD proposed. Each functional has its own relaxations. Of the checks against measurements that bear on such cells, r²SCAN+rVV10 passed none and missed 1, as the members' records say. A doped cell is one arrangement in one shape of cell, either of which can decide the sign of a change."}], "members": [{"member": "n = 0", "note": "The field switches it in r²SCAN+rVV10 and PBEsol. Its own record lists a doubt.", "r²SCAN+rVV10": 239.0, "PBEsol": 267.0, "LDA": 195.0}, {"member": "n = 1 in 8 formula units, Sr₇MgTi₈O₂₄", "note": "Its own record lists a doubt.", "r²SCAN+rVV10": 118.0, "PBEsol": 132.0, "LDA": 112.0}, {"member": "n = 1 in 4 formula units, Sr₃MgTi₄O₁₂", "note": "Its own record lists a doubt.", "r²SCAN+rVV10": 91.6, "PBEsol": 95.4, "LDA": 87.4}], "agreement": {"margin": 5.8, "all methods": {"on_each_member's_sign": {"agree": 3, "disagree": 0}, "on_each_pair's_order": {"agree": 3, "disagree": 0}}, "PBEsol against r²SCAN+rVV10": {"on_each_member's_sign": {"agree": 3, "disagree": 0}, "on_each_pair's_order": {"agree": 3, "disagree": 0}, "mean_difference": 15.3, "mean_absolute_difference_as_percent_of_the_mean_size": 10.2, "mean_absolute_difference_in_changes_between_members_as_percent_of_their_mean_size": 16.4}, "LDA against r²SCAN+rVV10": {"on_each_member's_sign": {"agree": 3, "disagree": 0}, "on_each_pair's_order": {"agree": 3, "disagree": 0}, "mean_difference": -18.1, "mean_absolute_difference_as_percent_of_the_mean_size": 12.1, "mean_absolute_difference_in_changes_between_members_as_percent_of_their_mean_size": 27.0}}}, {"quantity": "the gap, in eV", "methods_and_checks": [{"for": ["n = 0"], "about": "DFT in VASP at 0 K, in small ordered cells, from structures that the learned potential PET-MAD proposed. Each functional has its own relaxations, but for the hybrids and any G₀W₀, which are on the r²SCAN+rVV10 structures. Of the checks against measurements that bear on such cells, HSE06 passed 1 and missed none, as the members' records say."}, {"for": ["n = 1 in 8 formula units, Sr₇MgTi₈O₂₄", "n = 1 in 4 formula units, Sr₃MgTi₄O₁₂"], "about": "DFT in VASP at 0 K, in small ordered cells, from structures that the learned potential PET-MAD proposed. Each functional has its own relaxations, but for the hybrids and any G₀W₀, which are on the r²SCAN+rVV10 structures. Of the checks against measurements that bear on such cells, HSE06 passed 1 and missed none, as the members' records say. A doped cell is one arrangement in one shape of cell, either of which can decide the sign of a change."}], "members": [{"member": "n = 0", "note": "Its own record lists a doubt.", "r²SCAN+rVV10": 2.38, "PBEsol": 2.12, "LDA": 1.98, "HSE06": 3.49, "dielectric-dependent hybrid": 3.42}, {"member": "n = 1 in 8 formula units, Sr₇MgTi₈O₂₄", "note": "Its own record lists a doubt.", "r²SCAN+rVV10": 2.6, "PBEsol": 2.21, "LDA": 2.16, "HSE06": 3.73, "dielectric-dependent hybrid": 3.77}, {"member": "n = 1 in 4 formula units, Sr₃MgTi₄O₁₂", "note": "Its own record lists a doubt.", "r²SCAN+rVV10": 2.71, "PBEsol": 2.32, "LDA": 2.32, "HSE06": 3.89, "dielectric-dependent hybrid": 3.98}], "agreement": {"margin": 0.02, "all methods": {"on_each_member's_sign": {"agree": 3, "disagree": 0}, "on_each_pair's_order": {"agree": 3, "disagree": 0}}, "PBEsol against r²SCAN+rVV10": {"on_each_member's_sign": {"agree": 3, "disagree": 0}, "on_each_pair's_order": {"agree": 3, "disagree": 0}, "mean_difference": -0.347, "mean_absolute_difference_as_percent_of_the_mean_size": 13.5, "mean_absolute_difference_in_changes_between_members_as_percent_of_their_mean_size": 39.4}, "LDA against r²SCAN+rVV10": {"on_each_member's_sign": {"agree": 3, "disagree": 0}, "on_each_pair's_order": {"agree": 3, "disagree": 0}, "mean_difference": -0.41, "mean_absolute_difference_as_percent_of_the_mean_size": 16.0, "mean_absolute_difference_in_changes_between_members_as_percent_of_their_mean_size": 15.2}, "HSE06 against r²SCAN+rVV10": {"on_each_member's_sign": {"agree": 3, "disagree": 0}, "on_each_pair's_order": {"agree": 3, "disagree": 0}, "mean_difference": 1.14, "mean_absolute_difference_as_percent_of_the_mean_size": 44.5, "mean_absolute_difference_in_changes_between_members_as_percent_of_their_mean_size": 21.2}, "dielectric-dependent hybrid against r²SCAN+rVV10": {"on_each_member's_sign": {"agree": 3, "disagree": 0}, "on_each_pair's_order": {"agree": 3, "disagree": 0}, "mean_difference": 1.16, "mean_absolute_difference_as_percent_of_the_mean_size": 45.3, "mean_absolute_difference_in_changes_between_members_as_percent_of_their_mean_size": 69.7}}}]}